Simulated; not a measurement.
{"formula": "Hf4RhCu3", "space_group": "Pmmm", "property": "magnetic ground state among collinear orders", "method": {"name": "r²SCAN", "program": "dft", "known_error": "On metals with no moment on V to Ni or in an f shell in our tests, it told rightly whether a magnet has a net moment or is an antiferromagnet in 4 of 7, gave moments to 7 of 18 that have no magnetic order, and made weak magnets' moments several times too large. Its competing phases and elements may have used any of our builds. Put on one zero, their energies agreed within 0.13 meV per atom in nine of ten, but about one magnetic run in fifty ended in another state."}, "notes": ["The moments are spins alone, and a site's is that within a sphere whose radius is about 0.4 of its atom's shortest bond.", "A label such as Hf2 counts that element's sites, in the structure's order.", "The values with spin–orbit coupling rest on a further run, with no atom moved and the spins started along c. All the others leave it out."], "caution": "Some of these results are doubtful; see the notes after them.", "values": {"magnetic_order": "antiferromagnetic", "kind_of_order_is_decided_in_this_method": false, "net_moment_μB_per_formula_unit": 0.0, "site_moments_μB": {"Hf2": [0.22, -0.22], "Hf3": [0.11, -0.11], "Cu1": [0.07, -0.07], "Cu2": [0.04, -0.04]}, "with_spin_orbit": {"sizes_of_spin_moments_μB": {"Hf": {"from": 0.0, "to": 0.22}}}, "without_it_on_the_same_k_points": {"sizes_of_spin_moments_μB": {"Hf": {"from": 0.0, "to": 0.22}}}, "list_of_orders": [{"order": "the ground state's order (spins opposed in none of the Hf2–Hf2 pairs at 4.54 Å and all at 9.06 Å)", "energy_meV_per_magnetic_atom": -7.6}, {"order": "parallel spins", "energy_meV_per_magnetic_atom": 0}, {"order": "spins opposed in all of the Hf2–Hf2 pairs at 4.54 Å and all at 9.06 Å", "energy_meV_per_magnetic_atom": 8.0}, {"order": "parallel spins on Hf2 with the smaller Hf2 opposed (0.2 μB on only half of the Hf)", "energy_meV_per_magnetic_atom": 14.9}]}, "structure": {"cell": {"a": 3.268, "b": 4.544, "c": 9.066}, "sites": [["Hf", "1a", 0, 0, 0], ["Hf", "1c", 0, 0, 0.5], ["Hf", "2r", 0, 0.5, 0.2503], ["Rh", "1f", 0.5, 0.5, 0], ["Cu", "1h", 0.5, 0.5, 0.5], ["Cu", "2s", 0.5, 0, 0.2541]], "relaxed_in": "r²SCAN", "starting_structure": "a calculated one from the Alexandria database"}, "ground_state": {"method": "r²SCAN", "program": "dft", "energy_above_hull_meV_per_atom": 65}, "notes_on_the_results": {"notes": ["By their coarse meshes of k-points, the list's energies can be several meV off.", "The magnetic order is undecided, since the lowest states are too close to rank with confidence. One of them has a net moment of 1.0 μB per formula unit, and the values are for another. Spins are parallel out to 7.96 Å, and opposed in all of the Hf2–Hf2 pairs at 9.07 Å and in none at 9.09 Å. The spins form alternating (001) layers, 9.1 Å apart. DFT often gives a metal weak moments that the real one lacks, so this one's may not be real.", "This is the lowest state found from 11 collinear starts. The list's distances and energies, per magnetic atom, are from rougher runs with fewer k-points, on the structure relaxed from parallel spins. With the two compared states relaxed and with the full k-points, this state lies 3.5 meV per magnetic atom below parallel spins. The list leaves out the state without moments, which lies at +15.2. The atoms that count as magnetic here are 1/4 of the Hf."]}}